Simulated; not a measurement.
{"formula": "Mg2Cd3TeS4", "space_group": "I-4m2", "property": "point defect", "of": {"defect": "In on Cd's site", "site": ["Cd", "4e", 0, 0, 0.1875]}, "method": {"name": "DD-RSH-CAM supercell at one k-point, with the atoms held where r²SCAN+rVV10 left them after a search in PBEsol, and corrected for its size", "program": "VASP 6.6.1, with our DFT code for the band gap and the permittivities, and pydefect 0.10.1 for the correction", "known_error": "Seventeen donors' levels were 0.19 eV from measured ones on average, but the six deeper than 0.1 eV were 0.4 off and the worst 1.7."}, "notes": ["Charges from +1 to −1 were calculated, in a supercell of 90 atoms whose images lie 12.6 Å apart. There, at one mean-value k-point, away from Γ, VASP relaxed 13 defect structures with PBEsol, and then, with r²SCAN+rVV10, the best at each charge that the defect held. A relaxation stops, often at its first step in the second functional, once it is predicted to gain under 4 meV more in the first or 8 meV in the second, and that gain is counted. One that runs out of steps may have up to 50 meV left. The size correction (after Kumagai and Oba) uses a static permittivity of 8.2 to 8.3 by axis. Of two sites it is on the one that is lowest at a charge of +1, by 0.10 eV in PBEsol. Its other charges were started only there, and on another site its levels may differ.", "VASP then ran DD-RSH-CAM on four of the defect's structures and on the perfect cell, with the atoms held. Those are the states that were stable in r²SCAN or might become so, and the hybrid hasn't tested any other charge. The valence-band top is the perfect cell's highest level, moved by r²SCAN's step from its k-point to the true top, and the gap of 2.3 eV is DD-RSH-CAM's by our DFT code. These values leave out spin–orbit coupling, which narrows the ground state's gap by 0.09 eV. DD-RSH-CAM's share of exact exchange falls from 100% at short range to 19% at long range, which is the inverse of the crystal's electronic permittivity, and is half way between at 0.4 Å.", "Only the nearest neighbours are listed, so longer bonds may be left out.", "The remaining notes are on the crystal's structure and ground state.", "The gap in r²SCAN+rVV10 is typically 20 to 30% too narrow, by our tests."], "caution": "Some of these results are doubtful; see the notes after them.", "structure": {"cell": {"a": 4.211, "c": 28.906}, "sites": [["Mg", "4e", 0, 0, 0.4066], ["Cd", "2a", 0, 0, 0], ["Cd", "4e", 0, 0, 0.1875], ["Te", "2c", 0, 0.5, 0.25], ["S", "4f", 0, 0.5, 0.0495], ["S", "4f", 0, 0.5, 0.6375]], "relaxed_in": "r²SCAN+rVV10", "starting_structure": "a calculated one, made by putting other elements into a structure from the Materials Project or the Crystallography Open Database and relaxing it with the learned potential PET-OMat"}, "values": {"host_band_gap_eV": 2.31, "stable_charges": [1, -1], "further_charges_may_be_stable": true, "transition_levels": [{"charges": "+1/-1", "above_valence_band_eV": 2.22, "below_conduction_band_eV": 0.09}]}, "ground_state": {"method": "r²SCAN+rVV10", "program": "our DFT code", "energy_above_hull_meV_per_atom": 51, "magnetic_order": "none"}, "notes_on_the_results": {"notes": ["As the Fermi level rises through the gap, the defect's charge goes from +1 to −1. (+1/−1) lies 2.22 eV above the valence-band top and 0.09 eV below the conduction-band bottom. It takes more than one electron at once, but there the charge 0 lies 0.05 eV higher by a hydrogen-like estimate, so near that a negative U isn't shown.", "Counting from the valence-band top, the study from r²SCAN+rVV10's energies, in HSE06's gap of 1.8 eV, has (+1/0) at 1.54 eV. That puts (+1/0) 0.23 eV below HSE06's conduction-band bottom. That study's energy at a charge of 0 isn't plain r²SCAN's, whose self-interaction tends to spread a carrier. The trapped electron's energy is taken from its orbital, as calculated in the same structure without that carrier. Not all of that study's levels are settled.", "At a charge of +1, it has 2 S at 2.51 Å and 2 Te at 2.70 to 2.75 Å, where Cd had 2 S at 2.55 Å and 2 Te at 2.77 Å. At a charge of −1, it has 2 S at 2.76 Å, 2 Te at 3.06 to 3.17 Å, 2 Mg at 3.31 Å and 1 Cd at 3.33 Å, where Cd had 2 S at 2.55 Å and 2 Te at 2.77 Å, and lies 1.0 Å off the site.", "No starting structure put a second electron into the first one's distortion, so a state with two may lie lower than any here, which would deepen its level or add one.", "A charge of 0 came out stable in r²SCAN, and here its energy is only an estimate, so the level that skips it may be false.", "The level (+1/−1) lies so near the conduction-band bottom that the charge −1 may not be stable."]}, "run_times": {"this_property": ["Our DFT code, r²SCAN DFPT permittivity and Born charges with their ground state (10 atoms, 128 k-points, further k-points of its own for the field's response): 3.4 min on 4 vCPUs (Intel Xeon Platinum 8488C).", "Our DFT code, RPA@r²SCAN dielectric matrix at one q-point with its ground state (10 atoms, 9 k-points, 1,069 empty bands, 150 eV screening cutoff): 57 s on 16 vCPUs (AMD EPYC).", "Our DFT code, DD-RSH-CAM single point (10 atoms, 81 k-points): 75 s on 16 vCPUs (AMD EPYC).", "Our DFT code, DD-RSH-CAM's screened stand-in single point with band energies (10 atoms, 81 k-points, bands at 1 k-point): 1.7 min on 16 vCPUs (AMD EPYC).", "Our DFT code, r²SCAN single point, 2 runs (10 atoms): 8 s (49 k-points) and 33 s (243 k-points) on 4 vCPUs (Intel Xeon).", "Our DFT code, r²SCAN single point with band energies, 2 runs (10 atoms, 49 k-points): 5 s (bands at 8 k-points) and 15 s (bands at 34 k-points) on 4 vCPUs (AMD EPYC).", "Our DFT code, HSE06 single point with band energies (10 atoms, 81 k-points, bands at 1 k-point): 97 s on 16 vCPUs (AMD EPYC).", "Our DFT code, r²SCAN single point with band energies (10 atoms, 81 k-points, bands at 4 k-points): 11 s on 4 vCPUs (AMD EPYC).", "Our DFT code, r²SCAN DFPT Γ-point phonons, permittivity and Born charges with their ground state (10 atoms, 81 k-points, 200-point k-mesh for the density and further k-points of its own for the field's response): 67 s on 16 vCPUs (AMD EPYC).", "pydefect, finite-size charge corrections, 20 runs: 2 to 5 s each on 4 vCPUs (AMD EPYC), summing to 57 s.", "Its runs, timed or not, include those on the perfect crystal, and the semilocal search for the defect's structures."]}}